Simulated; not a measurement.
{"formula": "WSeS", "space_group": "P-6m2", "property": "point defect", "of": {"defect": "Se on W's site", "site": ["W", "1d", "1/3", "2/3", 0.5]}, "method": {"name": "r²SCAN+rVV10 supercell at one k-point, searched from several starting structures in PBEsol, corrected for its size, and set against HSE06's band edges", "program": "VASP 6.6.1, with our DFT code for the band edges and the permittivity, our DFT code for the search for higher spins, and pydefect 0.10.1 for the correction", "known_error": "This sort of defect wasn't checked systematically, but donors' levels deeper than 0.1 eV were 0.4 eV from measured ones on average, and anion vacancies' 0.6 eV; formation energies were 0.5 eV off for Schottky and Frenkel pairs, nearly all in halides, and a like calculation of neutral oxygen vacancies was 0.8 eV off."}, "notes": ["Charges from +2 to −2 were calculated, in a supercell of 54 atoms whose images lie 9.7 Å apart. There, at one mean-value k-point, away from Γ, VASP relaxed 21 defect structures with PBEsol, and then, with r²SCAN+rVV10, the best at each charge that the defect held. A relaxation stops, often at its first step in the second functional, once it is predicted to gain under 4 meV more in the first or 8 meV in the second, and that gain is counted. One that runs out of steps may have up to 50 meV left. The size correction (after Kumagai and Oba) uses a static permittivity of 6.0 to 14.1 by axis. Of two sites it is on the one that is lowest at a charge of +2, by 0.71 eV in PBEsol. Its other charges were started only there, and on another site its levels may differ.", "Only the nearest neighbours are listed, so longer bonds may be left out.", "The remaining notes are on the crystal's structure and ground state.", "With spin–orbit coupling a gap in r²SCAN+rVV10 is usually too narrow, so it needn't be nearer the real one than the gap without."], "caution": "Some of these results are doubtful; see the notes after them.", "values": {"host_band_gap_eV": 1.18, "stable_charges": null, "transition_levels": [{"charges": "+1/0", "above_valence_band_eV": null, "below_conduction_band_eV": null}, {"charges": "0/-1", "above_valence_band_eV": 0.99, "below_conduction_band_eV": 0.19}], "formation_energy_with_fermi_level_at_valence_band_top_eV": {"+1": null, "0": 3.6, "-1": 4.58, "-2": 6.06}, "formation_energy_with_fermi_level_in_mid_gap_eV": 3.6, "growth_for_these_energies": {"favours_the_defect": "most", "chemical_potentials_from_elements_at_0_K_eV": {"Se": 0.0, "W": -1.84}, "in_equilibrium_with": ["the phases into which the crystal would decompose, in its place", "elemental Se", "solid WSe₂ from the Materials Project"]}, "opposite_growth": {"chemical_potentials_from_elements_at_0_K_eV": {"Se": -0.92, "W": 0.0}, "in_equilibrium_with": ["the phases into which the crystal would decompose, in its place", "elemental W", "solid WSe₂ from the Materials Project"], "adds_to_formation_energy_eV": 2.76}, "unpaired_electrons": {"+1": 1, "0": 0, "-1": 1}}, "structure": {"cell": {"a": 3.232, "c": 12.826}, "sites": [["W", "1a", 0, 0, 0], ["W", "1d", "1/3", "2/3", 0.5], ["Se", "2g", 0, 0, 0.3682], ["S", "2h", "1/3", "2/3", 0.1203]], "relaxed_in": "r²SCAN+rVV10", "starting_structure": "a calculated one from the Alexandria database"}, "ground_state": {"method": "r²SCAN+rVV10", "program": "our DFT code", "energy_above_hull_meV_per_atom": 13, "magnetic_order": "none"}, "notes_on_the_results": {"notes": ["Aligned by the mean electrostatic potential, HSE06's valence-band top lies 0.21 eV below r²SCAN+rVV10's, and its conduction-band bottom 0.10 eV above r²SCAN+rVV10's, whose gap is 0.87 eV with the supercell's settings. These values leave out spin–orbit coupling, which narrows the ground state's gap by 0.11 eV. Unless it is said below, a deep level stays put while those edges move, so its depth changes by that edge's shift.", "At a charge of +1, with one unpaired electron and 54% of the atoms' spin on four W, it has 4 Se at 2.50 Å and 2 W at 2.72 Å, where W had 6 Se at 2.52 Å (of which 2 Se are now 3.06 Å away), and lies 0.7 Å off the site. At a charge of 0, it has 6 Se at 2.51 to 3.03 Å and 2 W at 2.73 Å, where W had 6 Se at 2.52 Å, and lies 0.6 Å off the site. At a charge of −1, with one unpaired electron and 67% of the atoms' spin on two W, it has 6 Se at 2.51 to 3.04 Å and 2 W at 2.75 Å, where W had 6 Se at 2.52 Å, and lies 0.6 Å off the site.", "These energies put the crystal 13 meV per atom above its competing phases of other formulas, which is within the functional's error, so it is taken as level with them, which narrows the chemical potentials' range or fixes them.", "Where a closed shell's last filled and first empty orbitals lay close in energy and were at least partly localised, our DFT code relaxed it in r²SCAN+rVV10 both without spin and as a triplet. For the charge of −2, where they lay 0.10 eV apart, the triplet puts an electron into the conduction band, and so isn't counted as a state of the defect; its total energy is 0.24 eV higher than the closed shell's. No state with opposed spins and no net moment was sought.", "The following capture's numbers are only for information, and aren't settled, since the energy of one of its two charges isn't. At a charge of +1 the defect can capture an electron from the conduction-band bottom, which frees 0.97 eV. The atoms then move, by 1.1 amu^½ Å in mass-weighted distance, and give 0.04 eV to phonons, so the emission peaks at 0.94 eV. They relax too little within the cell for the phonons' energy to be told from noise, but by a classical estimate the band is 0.10 eV wide at half its height at 300 K. As it came, that energy is 24 meV, for a Huang–Rhys factor of 1.5, which is only for information. The two states' parabolas cross 6.1 eV up, which is the classical barrier to capture without light. Any error in HSE06's gap passes into these energies. With so little relaxation the barrier can't be told from noise either. In our tests in GaN, this method's emission peaks were 0.15 to 0.9 eV too low.", "This method gives each carrier all of its band edge's move from r²SCAN to HSE06, or none of it, though a carrier may really take a part. Carriers that several atoms near the defect share are given none, which may leave the calculated state too low at a charge of +2 and +1. Carriers in a wide orbital are given all of it, which raises the calculated state by 0.2 eV at a charge of +2, and may be too much. So the energy at a charge of +2 or +1 turns on that, and isn't settled. That leaves the list of stable charges and the level (+1/0) unsettled.", "These numbers aren't settled, and are only for information. The charges that came out stable are +1, 0 and −1. With the Fermi level at the valence-band top, the formation energy came out at 3.76 eV at a charge of +2 and 3.39 eV at +1. Counted from the valence-band top, the runs put the level (+1/0) at 0.20 eV.", "The remaining notes are on the crystal's structure and ground state.", "The crystal's relaxation began in space group P3m1 with 6 atoms in the primitive cell, and ended within 0.03 Å of the higher symmetry of space group P-6m2.", "At its size, the gap in r²SCAN+rVV10 is typically 20 to 40% too narrow, by our tests, and can be under half the real one."]}, "run_times": {"this_property": ["Our DFT code, r²SCAN single point, 2 runs (6 atoms): 5 s (98 k-points) and 6 s (432 k-points) on 4 vCPUs (AMD EPYC).", "Our DFT code, r²SCAN single point with band energies, 3 runs (6 atoms): from 6 s (243 k-points, bands at 4 k-points) to 14 s (300 k-points, bands at 124 k-points) on 4 vCPUs (AMD EPYC), summing to 28 s.", "Our DFT code, HSE06 single point with band energies (6 atoms, 243 k-points, bands at 1 k-point): 45 s on 16 vCPUs (AMD EPYC).", "Our DFT code, HSE06 single point (6 atoms, 243 k-points): 25 s on 16 vCPUs (AMD EPYC).", "Our DFT code, r²SCAN DFPT Γ-point phonons, permittivity and Born charges with their ground state (6 atoms, 300 k-points, further k-points of its own for the field's response): 20 s on 16 vCPUs (AMD EPYC).", "pydefect, finite-size charge corrections, 23 runs: 2 to 5 s each on 4 vCPUs, summing to 60 s.", "Our DFT code, r²SCAN+rVV10 relaxation of a supercell's atoms, to compare its spins, 2 runs (54 atoms, 1 k-point): 76 s (1 step) and 8.6 min (spin-polarised, 3 steps) on 4 vCPUs (Intel Xeon).", "Its runs, timed or not, include those on the perfect crystal, and any on an element, but not those behind its hull of competing phases."]}}